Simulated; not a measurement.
{"formula": "Ti8BiSb2", "space_group": "C2/m", "property": "electric field gradients and quadrupole couplings", "method": {"name": "r²SCAN", "program": "dft", "known_error": "In our tests on 74 crystals, none a known magnet or with a U, 83 quadrupole couplings lay typically 10% from the measured ones, but small ones can be far off, and in four salts with nearly degenerate d orbitals Fe's Mössbauer splittings were mostly 1.6 to 3 times too large."}, "notes": ["The gradients are for atoms at rest. Vzz is the tensor's principal value of largest size. A coupling is the size of eQVzz/h, for the isotope's tabulated quadrupole moment Q (Stone, IAEA, INDC(NDS)-0833, 2021, and for Bi arXiv:2503.19488). A site's number counts its element's sites in the structure's order. The gradients are calculated with harder PAW data than usual, which can change the gradients at elements other than Bi by about a tenth.", "Spin–orbit coupling is left out, which can move the gradients at and beside Bi and Sb. In our tests it moved some heavy elements' by next to nothing, and Bi's in Bi₂Se₃ by over half.", "The gradients are those of the magnetic state, whose order, uneven filling of the orbitals or slight distortion can give a site a gradient or an asymmetry that the structure's symmetry forbids. Where it makes a site's atoms differ, the largest is given. An NQR line leaves out the hyperfine field of that order, which would split it.", "The remaining notes are on the crystal's structure and ground state.", "r²SCAN can give a metal moments that are too large, or that the real one lacks, and can choose the wrong order."], "caution": "Some of these results are doubtful; see the notes after them.", "structure": {"cell": {"a": 16.258, "b": 3.82, "c": 7.162, "beta": 110.89}, "sites": [["Ti", "4i", 0.0791, 0, 0.4576], ["Ti", "4i", 0.1777, 0, 0.928], ["Ti", "4i", 0.351, 0, 0.7774], ["Ti", "4i", 0.4558, 0, 0.2587], ["Bi", "2a", 0, 0, 0], ["Sb", "4i", 0.2939, 0, 0.3333]], "relaxed_in": "r²SCAN", "starting_structure": "a calculated one from the Alexandria database"}, "values": {"sites": {"Ti1": {"Vzz_1e21_V_per_m2": -1.47, "asymmetry": 0.99, "isotope": "49Ti", "quadrupole_coupling_size_MHz": 8.77, "highest_NQR_line_MHz": 1.68}, "Ti2": {"Vzz_1e21_V_per_m2": 2.84, "asymmetry": 0.05, "isotope": "49Ti", "quadrupole_coupling_size_MHz": 16.9, "highest_NQR_line_MHz": 3.63}, "Ti3": {"Vzz_1e21_V_per_m2": -5.01, "asymmetry": 0.14, "isotope": "49Ti", "quadrupole_coupling_size_MHz": 29.9, "highest_NQR_line_MHz": 6.4}, "Ti4": {"Vzz_1e21_V_per_m2": -3.53, "asymmetry": 0.37, "isotope": "49Ti", "quadrupole_coupling_size_MHz": 21.1, "highest_NQR_line_MHz": 4.45}, "Bi": {"Vzz_1e21_V_per_m2": 15.7, "asymmetry": 0.23, "Vzz_axis": "at 85° to its shortest bond (to Ti)", "isotope": "209Bi", "quadrupole_coupling_size_MHz": 160, "highest_NQR_line_MHz": 26.6}, "Sb": {"Vzz_1e21_V_per_m2": 4.98, "asymmetry": 0.2, "isotope": "121Sb", "quadrupole_coupling_size_MHz": 65.4, "highest_NQR_line_MHz": 19.5}}}, "ground_state": {"method": "r²SCAN", "program": "dft", "energy_above_hull_meV_per_atom": 75, "magnetic_order": "antiferromagnetic"}, "notes_on_the_results": {"notes": ["By Löwdin's projections, Bi's p orbital along the axis of Vzz holds 1.29 electrons, and the two across it 1.29 each on average. These counts move charge from anions to cations, so they compare only between sites with like neighbours, and to about 0.03 electron. In our tests an imbalance of under 0.2 electron followed the gradient poorly.", "At Ti1, Ti2, Ti3, Ti4 and Sb, a coarser mesh of k-points may change the gradient by up to a quarter, or by 0.04 × 10²¹ V/m² where it is small.", "Where the asymmetry is near 1, Vzz's sign and axis say little.", "The remaining notes are on the crystal's structure and ground state.", "In its magnetic order, a distortion strains the crystal by up to 0.2% and shifts atoms by up to 0.01 Å, which is averaged out in the structure that is given."]}, "run_times": {"this_property": ["r²SCAN single point with electric field gradients (22 atoms, 486 k-points, spin-polarised, 800 eV cutoff): 16 min on 32 vCPUs (AMD EPYC).", "r²SCAN single point with electric field gradients (22 atoms, 245 k-points, spin-polarised, 800 eV cutoff): 22 min on 16 vCPUs (AMD EPYC).", "r²SCAN single point (22 atoms, 240 k-points, spin-polarised): 3.8 min on 16 vCPUs (AMD EPYC).", "Together these used 15 vCPU-hours."]}}